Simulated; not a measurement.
{"formula": "Y2Au3Ga4Al", "space_group": "P-4m2", "property": "plasma frequency and Fermi velocity", "method": {"name": "r²SCAN", "program": "The DFT code and BoltzTraP2 26.3.1", "known_error": "In our tests on 28 metals, its plasma frequencies missed the measured ones by 13% in the median and were mostly too high, most of all in the magnets Fe and FeSn, at 1.7 and 2.6 times the measured."}, "notes": ["BoltzTraP2 interpolated the bands from 693 irreducible k-points. The sums over the Fermi surface are at 300 K, without spin–orbit coupling. The plasma frequency is Drude's, unscreened. All electrons are taken to have one mean free path λ, which isn't calculated. Correlations that make electrons heavier are left out."], "structure": {"cell": {"a": 4.109, "c": 11.366}, "sites": [["Y", "2g", 0, 0.5, 0.2434], ["Au", "1a", 0, 0, 0], ["Au", "2g", 0, 0.5, 0.6417], ["Ga", "1c", 0.5, 0.5, 0.5], ["Ga", "1d", 0, 0, 0.5], ["Ga", "2g", 0, 0.5, 0.8589], ["Al", "1b", 0.5, 0.5, 0]], "relaxed_in": "r²SCAN", "starting_structure": "a calculated one from the Alexandria database"}, "values": {"plasma_frequency_eV": 4.93, "rms_fermi_velocity_1e5_m_per_s": 7.22, "resistivity_times_mean_free_path_1e-16_ohm_m2": 15.7, "lowest_plasma_frequency_eV": 4.05, "highest_plasma_frequency_eV": 5.32, "resistivity_times_mean_free_path_along_best_axis_1e-16_ohm_m2": 14.1, "resistivity_times_mean_free_path_along_worst_axis_1e-16_ohm_m2": 20.1}, "ground_state": {"method": "r²SCAN", "program": "dft", "energy_above_hull_meV_per_atom": 10, "magnetic_order": "none"}, "notes_on_the_results": {"notes": ["The plasma frequency is 5.32 eV in the ab plane and 4.05 along c, with a root mean square of 4.93. On their own k-mesh, these sums have 0.34 states per eV and atom at the Fermi level.", "The resistivity times λ is 14.1 × 10⁻¹⁶ Ω m² in the ab plane and 20.1 along c, with a harmonic mean of 15.7."]}, "run_times": {"this_property": ["r²SCAN single point with band energies (10 atoms, 256 k-points, bands at 50 k-points): 32 s on 4 vCPUs (AMD EPYC).", "r²SCAN single point with band energies, 6 runs (10 atoms, 256 k-points): from 14 s (bands at 270 k-points) to 34 s (bands at 320 k-points) on 16 vCPUs (AMD EPYC), summing to 2.5 min.", "BoltzTraP2, band interpolation and Boltzmann transport, 4 runs (10 atoms, 7 bands): from 7 s (50 irreducible k-points) to 14 s (693 irreducible k-points) on 4 vCPUs (AMD EPYC), summing to 39 s.", "Together these used 44 vCPU-minutes."]}}